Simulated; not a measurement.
{"formula": "Ba2HgS5", "space_group": "Pnma", "property": "the gap in a hybrid made for molecules, with unscreened exchange at long range", "method": {"name": "a long-range corrected hybrid, starting from the crystal as relaxed in r²SCAN+rVV10", "program": "dft", "settings": {"hybrid": "LC-wPBE"}, "run_in": "LC-ωPBE", "as_run": ["The DFT code calculated the crystal as relaxed in r²SCAN+rVV10, with no atom moved, in LC-ωPBE, which has no exact exchange at short range and 100% at long range, on PBE."], "in_general": "CAM-B3LYP (Yanai et al., 2004) and LC-ωPBE (Vydrov and Scuseria, 2006) lack a crystal's screening. Spin–orbit coupling and zero-point motion are left out. Allowing for those, in our tests CAM-B3LYP's gaps were 1 to 3 eV too wide in semiconductors and main-group oxides, and LC-ωPBE's 4 to 5, reaching 5 and 7 with partly filled d shells. CAM-B3LYP was within about 1 eV in alkali halides and alkaline-earth fluorides. The DFT code gives the levels and the moments. Our own scripts find the band edges, taking levels between the k-mesh's points from a like hybrid of shorter range."}, "notes": ["The DFT code calculated the crystal as relaxed in r²SCAN+rVV10, with no atom moved, in LC-ωPBE, which has no exact exchange at short range and 100% at long range, on PBE."], "structure": {"cell": {"a": 12.203, "b": 8.611, "c": 8.334}, "sites": [["Ba", "8d", 0.1878, 0.0067, 0.1431], ["Hg", "4c", 0.4915, 0.25, 0.9845], ["S", "4c", 0.1771, 0.25, 0.4448], ["S", "4c", 0.3056, 0.25, 0.9097], ["S", "4c", 0.4725, 0.25, 0.4296], ["S", "8d", 0.068, 0.5499, 0.8024]], "relaxed_in": "r²SCAN+rVV10", "starting_structure": "a measured one from the Crystallography Open Database"}, "values": {"band_gap_by_LC-ωPBE_in_eV": 7.73}, "notes_on_the_results": {"notes": ["Band gap (LC-ωPBE): 7.73 eV, direct, at a point near k = (0, 0, 0.4). r²SCAN+rVV10's own gap is 1.90 eV, and direct. Here k is in the reciprocal axes of the conventional cell."]}, "run_times": {"this_calculation": ["LC-ωPBE single point (32 atoms, 12 k-points): 1.7 min on 32 vCPUs (AMD EPYC).", "The DFT code, double-range-separated hybrid single point with band energies (32 atoms, 12 k-points, bands at 7 k-points): 5.2 min on 32 vCPUs (AMD EPYC).", "Together these used 3.7 vCPU-hours."]}}